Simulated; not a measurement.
{"formula": "Hf2PtAl3", "space_group": "P6_3/mmc", "property": "electric field gradients and quadrupole couplings", "method": {"name": "r²SCAN", "program": "dft", "known_error": "These runs use the DFT code's usual PAW data, as the ground state did."}, "notes": ["The gradients are for atoms at rest. Vzz is the tensor's principal value of largest size. A coupling is the size of eQVzz/h, for the isotope's tabulated quadrupole moment Q (Stone, IAEA, INDC(NDS)-0833, 2021).", "Spin–orbit coupling is left out, which can move the gradients at and beside Hf and Pt. In our tests it moved some heavy elements' by next to nothing, and Bi's in Bi₂Se₃ by over half.", "We haven't compared a gradient at Pt with measurement, so the known error doesn't cover it."], "caution": "Some of these results are doubtful; see the notes after them.", "values": {"sites": {"Hf": {"Vzz_1e21_V_per_m2": -5.22, "asymmetry": 0.0, "isotope": "177Hf", "quadrupole_coupling_size_MHz": 425, "highest_NQR_line_MHz": 91.1}, "Pt": {"Vzz_1e21_V_per_m2": 8.92, "asymmetry": 0.09, "Vzz_axis": "along c"}, "Al": {"Vzz_1e21_V_per_m2": 1.08, "asymmetry": 0.38, "isotope": "27Al", "quadrupole_coupling_size_MHz": 3.81, "highest_NQR_line_MHz": 1.11}}}, "structure": {"cell": {"a": 5.272, "c": 8.36}, "sites": [["Hf", "4f", "1/3", "2/3", 0.0681], ["Pt", "2a", 0, 0, 0], ["Al", "6h", 0.8304, 0.6608, 0.25]], "relaxed_in": "r²SCAN", "starting_structure": "a calculated one from the Alexandria database"}, "ground_state": {"method": "r²SCAN", "program": "dft", "energy_above_hull_meV_per_atom": 8, "magnetic_order": "antiferromagnetic"}, "notes_on_the_results": {"notes": ["Among the atoms of Pt, Vzz lies along 2 different directions.", "By Löwdin's projections in the DFT code, Pt's d orbitals hold 8.93 electrons, and dxy + dx²−y² − (dxz + dyz)/2 − dz² is −0.02, with z along the axis of Vzz. These counts move charge from anions to cations, so they compare only between sites with like neighbours, and to about 0.03 electron. A positive imbalance makes Vzz more positive, but uneven p orbitals, which aren't counted, often outweigh it.", "The gradient at Pt is what is left of large parts that cancel.", "At Hf and Al, a coarser mesh of k-points may change the gradient by up to a quarter, or by 0.04 × 10²¹ V/m² where it is small.", "The gradients are those of the magnetic state, whose order, uneven filling of the orbitals or slight distortion can give a site a gradient or an asymmetry that the structure's symmetry forbids. Where it makes a site's atoms differ, the largest is given. Vzz runs from +1.01 to +1.08 at Al. An NQR line leaves out the hyperfine field of that order, which would split it.", "The remaining notes are on the crystal's structure and ground state.", "The crystal lies 8 meV per atom above another structure of this formula, one from our own calculations in space group Ama2.", "DFT often gives a metal weak moments that the real one lacks, so this one's may not be real."]}, "run_times": {"this_property": ["r²SCAN single point with electric field gradients (24 atoms, 480 k-points, spin-polarised): 10 min on 16 vCPUs (Intel Xeon).", "r²SCAN single point with electric field gradients on a coarser k-mesh as a check (24 atoms, 224 k-points, spin-polarised): 2.2 min on 16 vCPUs (Intel Xeon).", "r²SCAN single point, 2 runs (24 atoms, 300 k-points, spin-polarised): 1.7 to 1.9 min each on 16 vCPUs (AMD EPYC).", "Together these used 4.2 vCPU-hours."]}}